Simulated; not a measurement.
{"formula": "Nd3Ga3Ge2O10S3", "space_group": "P-62c", "property": "relaxed structure and ground state", "method": {"name": "r²SCANh", "program": "our DFT code", "in_general": "The crystal is relaxed with density functional theory in our DFT code, a plane-wave PAW code, using r²SCANh, a hybrid of r²SCAN with a tenth of exact exchange, with spin. DFT starts from a learned potential's guess (PET-MAD or PET-OMat) where that lies near the starting structure, and from the starting structure too where the guess goes far. A few collinear magnetic orders are tried wherever a moment survives, and the relaxation keeps the starting symmetry unless such an order lowers it. All this is at 0 K, for perfectly ordered crystals, without zero-point energy, spin–orbit coupling, a Hubbard U or long-range dispersion forces. Here r²SCAN relaxes each crystal first and searches its magnetic orders. r²SCANh then relaxes it again on a coarser k-mesh, and its energy is corrected to the usual mesh by the change that r²SCAN shows between the two. That leaves an error of about 2 meV per atom in an insulator, and up to 20 in a metal. Where both functionals give a crystal no moments and a gap of over 0.15 eV, and r²SCAN shows that the coarser mesh displaces its structure, that is corrected in the same way.", "caveats": ["Holding 4f in the core can leave false steps in formation energy against La and Lu, which keep it in the valence. We haven't measured them in r²SCANh. A frozen 4f shell overstates the lanthanides' contraction. In our r²SCAN tests against measured cells, insulators' volumes were typically 2% too large with Pr or Nd and 1 to 2% too small with Dy to Tm, against 0.5% too large with Y, La or Lu.", "The starting structure is from Yan et al., Dalton Transactions, 2025, doi:10.1039/d5dt01100k, with one misprinted coordinate corrected.", "Our PAW files hold the 4f electrons of Nd in the core, as those of a trivalent ion, so its 4f moments and levels are left out unless a method treats that shell by name."]}, "notes": ["Nd is calculated as trivalent, with its 4f electrons held in the core, so their moment and levels are left out. Its PAW file is pslibrary's, regenerated by Quantum ESPRESSO 7.5's atomic code with an added f projector that was set by agreement with VASP.", "Holding 4f in the core can leave false steps in formation energy against La and Lu, which keep it in the valence. We haven't measured them in r²SCANh. A frozen 4f shell overstates the lanthanides' contraction. In our r²SCAN tests against measured cells, insulators' volumes were typically 2% too large with Pr or Nd and 1 to 2% too small with Dy to Tm, against 0.5% too large with Y, La or Lu."], "values": {"volume_Å3_per_atom": 15.27, "density_g_per_cm3": 5.4, "formation_energy_eV_per_atom": -2.387, "band_gap_eV": 4.57, "magnetic_order_without_4f_moments": "none"}, "structure": {"cell": {"a": 10.039, "c": 7.35}, "sites": [["Nd", "6h", 0.0299, 0.3852, 0.25], ["Ga", "6g", 0.8096, 0, 0], ["Ge", "4f", "1/3", "2/3", 0.0073], ["O", "2c", "1/3", "2/3", 0.25], ["O", "6g", 0.1774, 0, 0], ["O", "12i", 0.1593, 0.5036, 0.5365], ["S", "6h", 0.0201, 0.6917, 0.25]], "relaxed_in": "r²SCANh", "starting_structure": "a measured one, from a paper's table", "before_relaxation": {"space_group": "P-62c", "cell": {"a": 10.068, "c": 7.38}, "sites": [["Nd", "6h", 0.0252, 0.3821, 0.25], ["Ga", "6g", 0.8088, 0, 0], ["Ge", "4f", "1/3", "2/3", 0.0101], ["O", "2c", "1/3", "2/3", 0.25], ["O", "6g", 0.1778, 0, 0], ["O", "12i", 0.1594, 0.5029, 0.5357], ["S", "6h", 0.0183, 0.6896, 0.25]]}}, "notes_on_the_results": {"notes": ["Relaxed Nd₃Ga₃Ge₂O₁₀S₃: space group P-62c, 42 atoms in the primitive cell, 15.27 Å³ per atom, 5.40 g/cm³", "Neighbours: Nd has 7 O at 2.34 to 2.94 Å and 2 S at 3.12 and 3.13 Å [1 more S at 3.85 Å]. Ga has 2 O at 1.85 Å (113° apart) and 2 S at 2.25 Å [GaO₂S₂ tetrahedron, angles 104 to 113°]. Ge has 4 O (3 at 1.72 and 1 at 1.78 Å) [GeO₄, with angles of 101 and 117°]. O1 has 2 Ge at 1.78 Å (180° apart) and 3 Nd at 2.94 Å. O2 has 2 Ga at 1.85 Å (127° apart) and 2 Nd at 2.68 Å. O3 has 1 Ge at 1.72 Å and 2 Nd at 2.34 and 2.45 Å. S has 2 Ga at 2.25 Å (110° apart) and 2 Nd at 3.12 and 3.13 Å. The shortest Ga–Ga distance is 3.31 Å, Nd–Ge 3.44 Å, Ge–Ge 3.57 Å, Nd–Ga 3.60 Å and Nd–Nd 3.71 Å.", "Formation energy: −2.387 eV per atom, from double hcp Nd (space group P6_3/mmc), α-Ga (space group Cmce), Ge (space group Fd-3m), O₂ molecules and orthorhombic S₈ (space group Fddd).", "Magnetism: no moments. Nd's 4f moment is left out, since its 4f electrons are held in the core.", "r²SCAN had relaxed the crystal to 15.35 Å³ per atom.", "Band gap (r²SCANh): 4.57 eV. Whether it is direct is left open, since the calculated cell is nearly 2 copies of a smaller one, whose bands it folds together. On this structure r²SCAN's gap is 3.82 eV."]}, "run_times": {"this_calculation": ["The learned potential PET-OMat, first guess at the structure, which DFT may not use (42 atoms): 10 s on 4 vCPUs (Intel Xeon).", "Our DFT code, r²SCAN single point, 3 runs (42 atoms): from 14 s (80 k-points) to 22 s (36 k-points, spin-polarised) on 16 vCPUs (AMD EPYC), summing to 51 s.", "Our DFT code, r²SCAN single point (42 atoms, 12 k-points): 14 s on 4 vCPUs (AMD EPYC).", "Our DFT code, r²SCAN relaxation (42 atoms, 36 k-points, 5 steps): 21 s on 16 vCPUs (AMD EPYC).", "Our DFT code, r²SCANh relaxation (42 atoms, 12 k-points, 6 steps): 21 min on 16 vCPUs (Intel Xeon).", "Our DFT code, r²SCAN single point with band energies, 2 runs (42 atoms, 3×3×3 k-mesh): 22 s (bands at 12 k-points) and 40 s (bands at 24 k-points) on 16 vCPUs (Intel Xeon).", "Our DFT code, r²SCANh single point with band energies (42 atoms, 12 k-points, bands at 1 k-point): 4.2 min on 16 vCPUs (Intel Xeon).", "Together these used 7.4 vCPU-hours."]}}